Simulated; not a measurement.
{"formula": "C31H32BrN3O3", "space_group": "P1", "property": "electric field gradients and quadrupole couplings", "method": {"name": "r²SCAN+rVV10", "program": "dft", "known_error": "In our tests on 74 crystals, 83 quadrupole couplings of various elements lay typically 10% from the measured ones, and within 25% four times in five, though small ones can be far off."}, "notes": ["The gradients are for atoms at rest. Vzz is the tensor's principal value of largest size. A coupling is the size of eQVzz/h, for the isotope's tabulated quadrupole moment Q (Stone, IAEA, INDC(NDS)-0833, 2021). A site's number counts its element's sites in the structure's order.", "Our tests had no ²H, and no ¹⁴N in a molecule. Where water or a CH₃, NH₃ or NH₄ group turns, a measured coupling is an average, and can be far smaller.", "The remaining notes are on the crystal's structure and ground state.", "In a crystal of molecules, the gap in r²SCAN+rVV10 was typically 35 to 45% narrower than by G₀W₀ in our tests."], "caution": "Some of these results are doubtful; see the notes after them.", "values": {"sites": {"C1": {"Vzz_1e21_V_per_m2": 5.06, "asymmetry": 0.06}, "C2": {"Vzz_1e21_V_per_m2": 2.09, "asymmetry": 0.24}, "C3": {"Vzz_1e21_V_per_m2": 2.88, "asymmetry": 0.54}, "C4": {"Vzz_1e21_V_per_m2": 0.78, "asymmetry": 0.58}, "C5": {"Vzz_1e21_V_per_m2": 3.66, "asymmetry": 0.26}, "C6": {"Vzz_1e21_V_per_m2": -2.72, "asymmetry": 0.33}, "C7": {"Vzz_1e21_V_per_m2": 1.8, "asymmetry": 0.89}, "C8": {"Vzz_1e21_V_per_m2": 3.18, "asymmetry": 0.57}, "C9": {"Vzz_1e21_V_per_m2": 2.09, "asymmetry": 0.21}, "C10": {"Vzz_1e21_V_per_m2": 3.18, "asymmetry": 0.38}, "C11": {"Vzz_1e21_V_per_m2": 1.71, "asymmetry": 0.7}, "C12": {"Vzz_1e21_V_per_m2": 3.4, "asymmetry": 0.16}, "C13": {"Vzz_1e21_V_per_m2": 2.73, "asymmetry": 0.2}, "C14": {"Vzz_1e21_V_per_m2": 2.39, "asymmetry": 0.9}, "C15": {"Vzz_1e21_V_per_m2": 2.54, "asymmetry": 0.44}, "C16": {"Vzz_1e21_V_per_m2": 2.41, "asymmetry": 0.08}, "C17": {"Vzz_1e21_V_per_m2": 2.49, "asymmetry": 0.25}, "C18": {"Vzz_1e21_V_per_m2": 3.02, "asymmetry": 0.1}, "C19": {"Vzz_1e21_V_per_m2": 2.53, "asymmetry": 0.11}, "C20": {"Vzz_1e21_V_per_m2": 2.7, "asymmetry": 0.27}, "C21": {"Vzz_1e21_V_per_m2": 3.02, "asymmetry": 0.09}, "C22": {"Vzz_1e21_V_per_m2": 2.65, "asymmetry": 0.34}, "C23": {"Vzz_1e21_V_per_m2": 2.9, "asymmetry": 0.06}, "C24": {"Vzz_1e21_V_per_m2": -3.35, "asymmetry": 0.88}, "C25": {"Vzz_1e21_V_per_m2": 3.05, "asymmetry": 0.09}, "C26": {"Vzz_1e21_V_per_m2": 2.95, "asymmetry": 0.19}, "C27": {"Vzz_1e21_V_per_m2": 3.01, "asymmetry": 0.09}, "C28": {"Vzz_1e21_V_per_m2": 2.65, "asymmetry": 0.32}, "C29": {"Vzz_1e21_V_per_m2": 3.24, "asymmetry": 0.07}, "C30": {"Vzz_1e21_V_per_m2": 3.52, "asymmetry": 0.23}, "C31": {"Vzz_1e21_V_per_m2": 2.41, "asymmetry": 0.75}, "H1": {"Vzz_1e21_V_per_m2": 2.53, "asymmetry": 0.06, "isotope": "2H", "quadrupole_coupling_size_MHz": 0.175, "highest_NQR_line_MHz": 0.133}, "H2": {"Vzz_1e21_V_per_m2": 2.82, "asymmetry": 0.02, "isotope": "2H", "quadrupole_coupling_size_MHz": 0.195, "highest_NQR_line_MHz": 0.147}, "H3": {"Vzz_1e21_V_per_m2": 2.72, "asymmetry": 0.09, "isotope": "2H", "quadrupole_coupling_size_MHz": 0.188, "highest_NQR_line_MHz": 0.145}, "H4": {"Vzz_1e21_V_per_m2": 2.65, "asymmetry": 0.04, "isotope": "2H", "quadrupole_coupling_size_MHz": 0.183, "highest_NQR_line_MHz": 0.139}, "H5": {"Vzz_1e21_V_per_m2": 2.68, "asymmetry": 0.09, "isotope": "2H", "quadrupole_coupling_size_MHz": 0.185, "highest_NQR_line_MHz": 0.143}, "H6": {"Vzz_1e21_V_per_m2": 2.83, "asymmetry": 0.03, "isotope": "2H", "quadrupole_coupling_size_MHz": 0.195, "highest_NQR_line_MHz": 0.148}, "H7": {"Vzz_1e21_V_per_m2": 2.57, "asymmetry": 0.07, "isotope": "2H", "quadrupole_coupling_size_MHz": 0.178, "highest_NQR_line_MHz": 0.136}, "H8": {"Vzz_1e21_V_per_m2": 2.78, "asymmetry": 0.02, "isotope": "2H", "quadrupole_coupling_size_MHz": 0.192, "highest_NQR_line_MHz": 0.145}, "H9": {"Vzz_1e21_V_per_m2": 2.73, "asymmetry": 0.07, "isotope": "2H", "quadrupole_coupling_size_MHz": 0.189, "highest_NQR_line_MHz": 0.145}, "H10": {"Vzz_1e21_V_per_m2": 2.89, "asymmetry": 0.07, "isotope": "2H", "quadrupole_coupling_size_MHz": 0.199, "highest_NQR_line_MHz": 0.153}, "H11": {"Vzz_1e21_V_per_m2": 2.54, "asymmetry": 0.05, "isotope": "2H", "quadrupole_coupling_size_MHz": 0.176, "highest_NQR_line_MHz": 0.134}, "H12": {"Vzz_1e21_V_per_m2": 2.58, "asymmetry": 0.06, "isotope": "2H", "quadrupole_coupling_size_MHz": 0.178, "highest_NQR_line_MHz": 0.136}, "H13": {"Vzz_1e21_V_per_m2": 2.72, "asymmetry": 0.07, "isotope": "2H", "quadrupole_coupling_size_MHz": 0.188, "highest_NQR_line_MHz": 0.144}, "H14": {"Vzz_1e21_V_per_m2": 2.81, "asymmetry": 0.05, "isotope": "2H", "quadrupole_coupling_size_MHz": 0.194, "highest_NQR_line_MHz": 0.148}, "H15": {"Vzz_1e21_V_per_m2": 2.69, "asymmetry": 0.05, "isotope": "2H", "quadrupole_coupling_size_MHz": 0.186, "highest_NQR_line_MHz": 0.142}, "H16": {"Vzz_1e21_V_per_m2": 2.65, "asymmetry": 0.04, "isotope": "2H", "quadrupole_coupling_size_MHz": 0.183, "highest_NQR_line_MHz": 0.139}, "H17": {"Vzz_1e21_V_per_m2": 2.91, "asymmetry": 0.06, "isotope": "2H", "quadrupole_coupling_size_MHz": 0.201, "highest_NQR_line_MHz": 0.154}, "H18": {"Vzz_1e21_V_per_m2": 2.92, "asymmetry": 0.05, "isotope": "2H", "quadrupole_coupling_size_MHz": 0.202, "highest_NQR_line_MHz": 0.154}, "H19": {"Vzz_1e21_V_per_m2": 2.79, "asymmetry": 0.06, "isotope": "2H", "quadrupole_coupling_size_MHz": 0.193, "highest_NQR_line_MHz": 0.148}, "H20": {"Vzz_1e21_V_per_m2": 2.87, "asymmetry": 0.06, "isotope": "2H", "quadrupole_coupling_size_MHz": 0.199, "highest_NQR_line_MHz": 0.152}, "H21": {"Vzz_1e21_V_per_m2": 2.83, "asymmetry": 0.07, "isotope": "2H", "quadrupole_coupling_size_MHz": 0.196, "highest_NQR_line_MHz": 0.15}, "H22": {"Vzz_1e21_V_per_m2": 2.9, "asymmetry": 0.08, "isotope": "2H", "quadrupole_coupling_size_MHz": 0.2, "highest_NQR_line_MHz": 0.154}, "H23": {"Vzz_1e21_V_per_m2": 2.88, "asymmetry": 0.08, "isotope": "2H", "quadrupole_coupling_size_MHz": 0.199, "highest_NQR_line_MHz": 0.153}, "H24": {"Vzz_1e21_V_per_m2": 2.89, "asymmetry": 0.05, "isotope": "2H", "quadrupole_coupling_size_MHz": 0.2, "highest_NQR_line_MHz": 0.152}, "H25": {"Vzz_1e21_V_per_m2": 2.86, "asymmetry": 0.06, "isotope": "2H", "quadrupole_coupling_size_MHz": 0.198, "highest_NQR_line_MHz": 0.151}, "H26": {"Vzz_1e21_V_per_m2": 2.7, "asymmetry": 0.07, "isotope": "2H", "quadrupole_coupling_size_MHz": 0.187, "highest_NQR_line_MHz": 0.143}, "H27": {"Vzz_1e21_V_per_m2": 2.87, "asymmetry": 0.06, "isotope": "2H", "quadrupole_coupling_size_MHz": 0.199, "highest_NQR_line_MHz": 0.152}, "H28": {"Vzz_1e21_V_per_m2": 2.88, "asymmetry": 0.07, "isotope": "2H", "quadrupole_coupling_size_MHz": 0.199, "highest_NQR_line_MHz": 0.153}, "H29": {"Vzz_1e21_V_per_m2": 2.8, "asymmetry": 0.09, "isotope": "2H", "quadrupole_coupling_size_MHz": 0.194, "highest_NQR_line_MHz": 0.15}, "H30": {"Vzz_1e21_V_per_m2": 2.59, "asymmetry": 0.07, "isotope": "2H", "quadrupole_coupling_size_MHz": 0.179, "highest_NQR_line_MHz": 0.137}, "H31": {"Vzz_1e21_V_per_m2": 2.67, "asymmetry": 0.06, "isotope": "2H", "quadrupole_coupling_size_MHz": 0.184, "highest_NQR_line_MHz": 0.141}, "H32": {"Vzz_1e21_V_per_m2": 2.96, "asymmetry": 0.06, "isotope": "2H", "quadrupole_coupling_size_MHz": 0.205, "highest_NQR_line_MHz": 0.156}, "O1": {"Vzz_1e21_V_per_m2": 16.6, "asymmetry": 0.51, "isotope": "17O", "quadrupole_coupling_size_MHz": 10.3, "highest_NQR_line_MHz": 2.94}, "O2": {"Vzz_1e21_V_per_m2": -15.5, "asymmetry": 0.17, "isotope": "17O", "quadrupole_coupling_size_MHz": 9.57, "highest_NQR_line_MHz": 2.86}, "O3": {"Vzz_1e21_V_per_m2": -18.7, "asymmetry": 0.88, "isotope": "17O", "quadrupole_coupling_size_MHz": 11.6, "highest_NQR_line_MHz": 3.13}, "N1": {"Vzz_1e21_V_per_m2": -11.4, "asymmetry": 0.09, "isotope": "14N", "quadrupole_coupling_size_MHz": 5.65, "highest_NQR_line_MHz": 4.36}, "N2": {"Vzz_1e21_V_per_m2": -9.14, "asymmetry": 0.12, "isotope": "14N", "quadrupole_coupling_size_MHz": 4.52, "highest_NQR_line_MHz": 3.52}, "N3": {"Vzz_1e21_V_per_m2": -8.1, "asymmetry": 0.14, "isotope": "14N", "quadrupole_coupling_size_MHz": 4.0, "highest_NQR_line_MHz": 3.14}, "Br": {"Vzz_1e21_V_per_m2": 73.1, "asymmetry": 0.12, "Vzz_axis": "towards a neighbouring C", "isotope": "79Br", "quadrupole_coupling_size_MHz": 545, "highest_NQR_line_MHz": 273}}}, "structure": {"cell": {"a": 7.707, "b": 9.279, "c": 9.648, "alpha": 90.07, "beta": 102.97, "gamma": 104.33}, "sites": [["C", "1a", 0, 0, 0], ["C", "1a", 0.0068, 0.2516, 0.4718], ["C", "1a", 0.0964, 0.6088, 0.1713], ["C", "1a", 0.1441, 0.6937, 0.4907], ["C", "1a", 0.1496, 0.3017, 0.7657], ["C", "1a", 0.1681, 0.8165, 0.0071], ["C", "1a", 0.2018, 0.6804, 0.0638], ["C", "1a", 0.2332, 0.4127, 0.2879], ["C", "1a", 0.2714, 0.2931, 0.6646], ["C", "1a", 0.2883, 0.6571, 0.4219], ["C", "1a", 0.3069, 0.3461, 0.4268], ["C", "1a", 0.3314, 0.628, 0.0186], ["C", "1a", 0.3748, 0.9241, 0.3462], ["C", "1a", 0.3869, 0.8439, 0.8771], ["C", "1a", 0.4183, 0.7888, 0.3753], ["C", "1a", 0.4266, 0.707, 0.9209], ["C", "1a", 0.4835, 0.9266, 0.7832], ["C", "1a", 0.4863, 0.0326, 0.2827], ["C", "1a", 0.5572, 0.6547, 0.8675], ["C", "1a", 0.5792, 0.7669, 0.3453], ["C", "1a", 0.5851, 0.2777, 0.0099], ["C", "1a", 0.6103, 0.8747, 0.7309], ["C", "1a", 0.6117, 0.367, 0.1329], ["C", "1a", 0.6438, 0.7377, 0.7731], ["C", "1a", 0.6439, 0.0085, 0.2503], ["C", "1a", 0.6919, 0.8753, 0.2836], ["C", "1a", 0.723, 0.3001, 0.9347], ["C", "1a", 0.7761, 0.4744, 0.1818], ["C", "1a", 0.8863, 0.4092, 0.9832], ["C", "1a", 0.8891, 0.2564, 0.5774], ["C", "1a", 0.9159, 0.4954, 0.1082], ["H", "1a", 0.0089, 0.1348, 0.451], ["H", "1a", 0.065, 0.5905, 0.5238], ["H", "1a", -0.0149, 0.0035, 0.8852], ["H", "1a", 0.0577, 0.6997, 0.2181], ["H", "1a", 0.1118, 0.0929, 0.0546], ["H", "1a", 0.0492, 0.7466, 0.4203], ["H", "1a", 0.1459, 0.4187, 0.7788], ["H", "1a", 0.211, 0.7691, 0.5848], ["H", "1a", 0.2007, 0.2627, 0.8698], ["H", "1a", 0.2506, 0.944, 0.3685], ["H", "1a", 0.2816, 0.177, 0.6532], ["H", "1a", 0.3114, 0.2331, 0.3957], ["H", "1a", 0.3705, 0.6011, 0.4997], ["H", "1a", 0.3626, 0.5256, 0.0575], ["H", "1a", 0.4098, 0.3644, 0.707], ["H", "1a", 0.4484, 0.408, 0.4765], ["H", "1a", 0.4467, 0.1348, 0.2552], ["H", "1a", 0.4527, 0.031, 0.7507], ["H", "1a", 0.4593, 0.1899, 0.9748], ["H", "1a", 0.5027, 0.3529, 0.1893], ["H", "1a", 0.5883, 0.5509, 0.9017], ["H", "1a", 0.6129, 0.6611, 0.3675], ["H", "1a", 0.684, 0.9382, 0.6584], ["H", "1a", 0.7071, 0.2317, 0.8394], ["H", "1a", 0.7279, 0.0927, 0.1986], ["H", "1a", 0.7531, 0.18, 0.5401], ["H", "1a", 0.8142, 0.8552, 0.2577], ["H", "1a", 0.7976, 0.5421, 0.2791], ["H", "1a", 0.872, 1.0041, 1.0278], ["H", "1a", 0.8728, 0.37, 0.5893], ["H", "1a", 0.9459, 0.2925, 0.3709], ["H", "1a", 0.9934, 0.4249, 0.9252], ["O", "1a", 0.0338, 0.8609, 0.0488], ["O", "1a", 0.1958, 0.3381, 0.1746], ["O", "1a", 0.9678, 0.2111, 0.7126], ["N", "1a", 0.1929, 0.3446, 0.5278], ["N", "1a", 0.2047, 0.5507, 0.2954], ["N", "1a", 0.2578, 0.8966, 0.922], ["Br", "1a", 0.8163, 0.6667, 0.6961]], "relaxed_in": "r²SCAN+rVV10", "starting_structure": "a measured one from the Crystallography Open Database"}, "ground_state": {"method": "r²SCAN+rVV10", "program": "dft", "energy_above_hull_meV_per_atom": 206, "magnetic_order": "none"}, "notes_on_the_results": {"notes": ["By Löwdin's projections, Br's p orbital along the axis of Vzz holds 1.21 electrons, and the two across it 1.95 each on average. These counts move charge from anions to cations, so they compare only between sites with like neighbours, and to about 0.03 electron. In our tests such counts followed large changes of a gradient, but not always those of about 10%.", "Where the asymmetry is near 1, Vzz's sign and axis say little.", "The remaining notes are on the crystal's structure and ground state.", "Its volume ends 6% smaller than in the measured structure from which it began. The calculation leaves out thermal and zero-point expansion."]}, "run_times": {"this_property": ["r²SCAN+rVV10 single point with electric field gradients (70 atoms, 72 k-points): 64 s on 16 vCPUs (Intel Xeon).", "r²SCAN+rVV10 single point (70 atoms, 72 k-points): 71 s on 16 vCPUs (AMD EPYC).", "Together these used 36 vCPU-minutes."]}}